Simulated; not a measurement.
{"material": "amorphous Al₀.₈Si₀.₂O₀.₉₇N₀.₄₂ on Si", "family": "amorphous insulators on silicon, germanium and other cubic channels", "design": {"channel": "Si", "host": "Al", "guest": "Si", "share": 0.2, "nitrogen": 0.3}, "what": "one cell of amorphous Al₀.₈Si₀.₂O₀.₉₇N₀.₄₂", "formula": "Al42N22O52Si11", "method": "Quenched from the melt with the learned potential PET-MAD, which also gave the vibrations, and relaxed with its cell in r²SCAN (our DFT code). The gap with vibrations is from one snapshot, so its difference from the gap at rest is noisy. A gap is at Γ. It passes over one filled level for every 20 anions, and up to as many empty ones that are spread over fewer than ten atoms. Our DFT code is version 0.2.0, and VASP is version 6.6.1, in our patched build r10. PET-MAD gives forces in two ways, as the gradient of its energy and by a quicker direct prediction, which needn't agree with it. This cell was quenched with the gradient, and the glasses in the method's own check against measurements with the direct forces. The optical permittivity is from r²SCAN in VASP.", "check_against_measurements": {"summary": "This method failed its check, against internal photoemission from one group on 12 channels and photoemission from seven groups on silicon. Between channels, a change in the insulator's conduction edge over the channel's valence edge was 0.68 eV off (root mean square), where 0.5 was allowed and predicting no change gives 0.70. A change of insulator was 0.69 eV off for electrons, against 0.64, and 0.87 for holes, against 0.92. Without silica, both were about twice as far off as predicting no change. Against internal photoemission, the conduction edges of insulators other than silica lay 0.5 eV too low on silicon, on average, and 0.5 eV too high on germanium. Barriers for holes were 0.7 eV too high on average, and Al₂O₃'s and HfO₂'s on silicon 0.9 to 2.3 eV too high. Nine of the alloy channels weren't compared, SiGe among them. The channel's gap, which the barrier for electrons subtracts, is unchecked, as are the density, the permittivity and the bonds.", "properties": {}}, "caveats": ["By our own rule, a cell is partly crystallised if its cations' strongest Bragg peak is over half a perfect crystal's. Glassy ones have 0.15 to 0.4 of it, and some lie between.", "The hybrid's gaps of these glasses can miss those of real films by about 2 eV either way. Silica's is 9.9 eV against a measured 8.9 (Afanas'ev and Stesmans, 2000)."], "quench_ps": 14.1, "partly_crystallised": false, "density_g_cm3": 3.042, "optical_permittivity_zz": 3.164, "gap_ev": {"r2scan": 3.733, "hse06": 4.589, "dielectric_dependent_pbe0": 5.905, "dielectric_dependent_pbe0_with_vibrations": 5.65}, "cations": {"Al": {"anions_around": 4.452, "median_bond_angstrom": 1.856}, "Si": {"anions_around": 4.0, "median_bond_angstrom": 1.673}}, "largest_force_left_ev_angstrom": 0.028, "structure_from_learned_potential": {"lattice_angstrom": [[11.26, 0.0, 0.0], [0.0, 11.26, 0.0], [0.0, 0.0, 11.26]], "sites_fractional": [["Si", 0.3904, 0.2917, 0.3868], ["O", 0.4217, 0.3841, 0.2827], ["N", 0.5044, 0.1527, 0.8734], ["O", 0.851, 0.991, 0.7201], ["N", 0.7219, 0.8755, 0.1075], ["O", 0.2995, 0.5437, 0.6468], ["O", 0.0061, 0.7788, 0.4125], ["Al", 0.8292, 0.9604, 0.1962], ["N", 0.1139, 0.5528, 0.4852], ["Si", 0.651, 0.2324, 0.4226], ["O", 0.6687, 0.5969, 0.6452], ["N", 0.3336, 0.2155, 0.0126], ["N", 0.1645, 0.3631, 0.65], ["N", 0.1327, 0.1177, 0.6231], ["Al", 0.8174, 0.8262, 0.7331], ["O", 0.1024, 0.3307, 0.9487], ["Al", 0.557, 0.9025, 0.1277], ["Al", 0.0536, 0.0606, 0.4889], ["Si", 0.7029, 0.7315, 0.1496], ["Si", 0.6337, 0.1401, 0.8044], ["O", 0.8912, 0.2696, 0.0295], ["Al", 0.2025, 0.6446, 0.3515], ["Al", 0.1348, 0.9112, 0.2319], ["Al", 0.6702, 0.8751, 0.9085], ["Al", 0.8952, 0.2669, 0.4269], ["Si", 0.3413, 0.546, 0.1415], ["Al", 0.045, 0.2482, 0.6736], ["O", 0.7893, 0.9098, 0.3432], ["O", 0.4888, 0.4464, 0.7071], ["Al", 0.7793, 0.29, 0.1519], ["Al", 0.5529, 0.4104, 0.1962], ["Al", 0.5447, 0.5908, 0.7404], ["Si", 0.9646, 0.3489, 0.9316], ["O", 0.6426, 0.3375, 0.521], ["Si", 0.7354, 0.5994, 0.3602], ["Si", 0.3539, 0.1518, 0.869], ["Al", 0.2846, 0.0671, 0.4033], ["N", 0.5133, 0.844, 0.97], ["O", 0.9727, 0.8788, 0.1732], ["O", 0.4794, 0.5143, 0.1038], ["Al", 0.811, 0.08, 0.5955], ["N", 0.9109, 0.4906, 0.9289], ["Al", 0.2545, 0.9983, 0.6757], ["N", 0.5156, 0.198, 0.3693], ["Si", 0.9952, 0.5164, 0.4032], ["O", 0.6305, 0.5152, 0.2957], ["Al", 0.9547, 0.817, 0.9993], ["N", 0.619, 0.2885, 0.1175], ["O", 0.7076, 0.0993, 0.4635], ["N", 0.355, 0.0709, 0.5519], ["Al", 0.9799, 0.1474, 0.0873], ["Al", 0.1081, 0.2557, 0.3146], ["O", 0.5548, 0.9552, 0.2883], ["Al", 0.1392, 0.9732, 0.9469], ["Al", 0.5167, 0.1977, 0.029], ["N", 0.2801, 0.7375, 0.4604], ["O", 0.7075, 0.0448, 0.8939], ["N", 0.5534, 0.7279, 0.1849], ["O", 0.8471, 0.1132, 0.1738], ["Al", 0.5202, 0.4289, 0.5543], ["O", 0.0387, 0.5761, 0.2791], ["O", 0.6588, 0.8197, 0.7522], ["Al", 0.3277, 0.4, 0.7313], ["Al", 0.4929, 0.092, 0.2527], ["O", 0.3428, 0.6047, 0.2731], ["O", 0.0004, 0.1614, 0.3841], ["O", 0.3025, 0.454, 0.8797], ["O", 0.7876, 0.7894, 0.5663], ["Al", 0.3295, 0.6084, 0.8883], ["Al", 0.263, 0.225, 0.5813], ["Si", 0.8544, 0.552, 0.0547], ["O", 0.4806, 0.7035, 0.6485], ["O", 0.9985, 0.3724, 0.3701], ["O", 0.2961, 0.7497, 0.8293], ["O", 0.1526, 0.7563, 0.2372], ["Al", 0.2426, 0.3565, 0.9976], ["O", 0.9196, 0.9883, 0.5171], ["O", 0.3324, 0.6542, 0.0412], ["Al", 0.6531, 0.9558, 0.4043], ["O", 0.242, 0.4495, 0.1207], ["Al", 0.2491, 0.1241, 0.1291], ["O", 0.8722, 0.4686, 0.6831], ["O", 0.6371, 0.691, 0.4224], ["Al", 0.9941, 0.7188, 0.2349], ["O", 0.9478, 0.2836, 0.8], ["O", 0.3237, 0.2387, 0.7531], ["O", 0.7986, 0.6856, 0.2562], ["Al", 0.8185, 0.5973, 0.6052], ["O", 0.5776, 0.9002, 0.5258], ["Al", 0.8206, 0.3228, 0.7057], ["O", 0.1589, 0.8628, 0.6494], ["N", 0.1542, 0.9684, 0.3914], ["Al", 0.6228, 0.7605, 0.5954], ["N", 0.2484, 0.2344, 0.3998], ["O", 0.492, 0.6128, 0.8833], ["Al", 0.8644, 0.0074, 0.8764], ["O", 0.0882, 0.8235, 0.9073], ["O", 0.5195, 0.0595, 0.1039], ["N", 0.8359, 0.8455, 0.8981], ["O", 0.339, 0.073, 0.2528], ["O", 0.9467, 0.6727, 0.0805], ["N", 0.8843, 0.2314, 0.5866], ["O", 0.4658, 0.552, 0.4675], ["O", 0.6243, 0.0824, 0.6712], ["O", 0.3968, 0.3322, 0.5293], ["Al", 0.5063, 0.6319, 0.3298], ["Al", 0.3712, 0.6502, 0.5535], ["N", 0.2723, 0.0174, 0.8559], ["Al", 0.8803, 0.8522, 0.4583], ["Al", 0.4949, 0.0052, 0.6112], ["O", 0.886, 0.6847, 0.7223], ["Al", 0.9535, 0.5612, 0.7891], ["O", 0.7638, 0.2775, 0.3344], ["N", 0.9929, 0.0398, 0.9661], ["N", 0.8493, 0.553, 0.4467], ["Al", 0.3917, 0.8786, 0.8581], ["O", 0.1981, 0.9729, 0.0978], ["O", 0.8288, 0.4502, 0.1534], ["Si", 0.1539, 0.5149, 0.6256], ["N", 0.1036, 0.5989, 0.745], ["Al", 0.154, 0.829, 0.4872], ["Al", 0.4991, 0.6801, 0.0298], ["O", 0.7079, 0.2616, 0.7888], ["N", 0.1122, 0.197, 0.167], ["Al", 0.1474, 0.7547, 0.7718], ["O", 0.7268, 0.6311, 0.0432], ["O", 0.4131, 0.9254, 0.7133]]}, "structure_after_r2scan": {"lattice_angstrom": [[11.012, -0.282, -0.133], [-0.282, 11.226, 0.026], [-0.133, 0.026, 11.413]], "sites_fractional": [["Si", 0.4001, 0.3001, 0.4002], ["O", 0.4146, 0.3833, 0.2854], ["N", 0.507, 0.1446, 0.87], ["O", 0.8487, 0.9765, 0.7223], ["N", 0.7163, 0.8746, 0.1033], ["O", 0.2953, 0.5538, 0.652], ["O", 0.9971, 0.7824, 0.4029], ["Al", 0.8265, 0.9623, 0.1951], ["N", 0.0505, 0.5666, 0.5517], ["Si", 0.6598, 0.2409, 0.4383], ["O", 0.667, 0.5885, 0.6132], ["N", 0.333, 0.2146, 0.0008], ["N", 0.1693, 0.3626, 0.6559], ["N", 0.1359, 0.116, 0.627], ["Al", 0.8141, 0.8115, 0.7436], ["O", 0.0899, 0.3151, 0.9616], ["Al", 0.5488, 0.9069, 0.1264], ["Al", 0.0596, 0.0604, 0.4895], ["Si", 0.6961, 0.7288, 0.1437], ["Si", 0.6375, 0.129, 0.8051], ["O", 0.8765, 0.2661, 0.0293], ["Al", 0.2146, 0.6671, 0.3125], ["Al", 0.1297, 0.9301, 0.2266], ["Al", 0.6722, 0.8655, 0.9239], ["Al", 0.9069, 0.2689, 0.4354], ["Si", 0.3357, 0.5326, 0.1265], ["Al", 0.0471, 0.2443, 0.6793], ["O", 0.7883, 0.9133, 0.3415], ["O", 0.4992, 0.4697, 0.7126], ["Al", 0.7779, 0.2789, 0.162], ["Al", 0.5431, 0.401, 0.1958], ["Al", 0.5551, 0.6294, 0.7451], ["Si", 0.9532, 0.3452, 0.932], ["O", 0.6632, 0.342, 0.5419], ["Si", 0.736, 0.5963, 0.349], ["Si", 0.3548, 0.1517, 0.8597], ["Al", 0.2956, 0.0731, 0.4013], ["N", 0.507, 0.8488, 0.9695], ["O", 0.9673, 0.8833, 0.1694], ["O", 0.4727, 0.4969, 0.0946], ["Al", 0.8128, 0.0737, 0.6024], ["N", 0.9044, 0.487, 0.9358], ["Al", 0.2561, 0.9947, 0.671], ["N", 0.5227, 0.2101, 0.3796], ["Si", 0.997, 0.5221, 0.4221], ["O", 0.6256, 0.5117, 0.2867], ["Al", 0.9575, 0.8083, 0.0065], ["N", 0.605, 0.2641, 0.1408], ["O", 0.711, 0.104, 0.4707], ["N", 0.3607, 0.0657, 0.5509], ["Al", 0.9827, 0.1558, 0.0832], ["Al", 0.1173, 0.2574, 0.3202], ["O", 0.5653, 0.9786, 0.2776], ["Al", 0.14, 0.9801, 0.9447], ["Al", 0.5113, 0.1896, 0.0215], ["N", 0.2684, 0.7253, 0.4489], ["O", 0.7099, 0.0346, 0.8937], ["N", 0.544, 0.7222, 0.1754], ["O", 0.8456, 0.1175, 0.1771], ["Al", 0.55, 0.4549, 0.5681], ["O", 0.0609, 0.5892, 0.3064], ["O", 0.658, 0.7676, 0.7759], ["Al", 0.3436, 0.4054, 0.7267], ["Al", 0.5118, 0.1226, 0.2397], ["O", 0.3411, 0.6003, 0.2542], ["O", 0.0047, 0.164, 0.3897], ["O", 0.3024, 0.4444, 0.8733], ["O", 0.7903, 0.7796, 0.568], ["Al", 0.296, 0.605, 0.8686], ["Al", 0.2704, 0.2245, 0.5868], ["Si", 0.8515, 0.5462, 0.0595], ["O", 0.4847, 0.7108, 0.6264], ["O", 0.0156, 0.3804, 0.383], ["O", 0.2867, 0.7595, 0.8297], ["O", 0.1498, 0.7748, 0.2221], ["Al", 0.2402, 0.3506, 0.985], ["O", 0.9201, 0.9876, 0.5214], ["O", 0.3157, 0.6402, 0.0303], ["Al", 0.6556, 0.9686, 0.399], ["O", 0.2327, 0.4316, 0.1147], ["Al", 0.2563, 0.1304, 0.1286], ["O", 0.8581, 0.4741, 0.6933], ["O", 0.6398, 0.6929, 0.4014], ["Al", 0.9889, 0.7227, 0.244], ["O", 0.946, 0.2923, 0.7973], ["O", 0.3367, 0.2408, 0.7454], ["O", 0.8008, 0.6882, 0.2498], ["Al", 0.8372, 0.5985, 0.5969], ["O", 0.5853, 0.8963, 0.5158], ["Al", 0.8135, 0.3233, 0.6964], ["O", 0.1535, 0.8544, 0.6421], ["N", 0.1572, 0.9697, 0.3903], ["Al", 0.6246, 0.742, 0.5529], ["N", 0.2548, 0.2372, 0.4137], ["O", 0.4697, 0.6254, 0.8733], ["Al", 0.8694, 0.0014, 0.8759], ["O", 0.0842, 0.8285, 0.9099], ["O", 0.4998, 0.0539, 0.0956], ["N", 0.8378, 0.8407, 0.9055], ["O", 0.3493, 0.0955, 0.254], ["O", 0.9525, 0.6658, 0.0902], ["N", 0.8905, 0.2291, 0.5915], ["O", 0.4643, 0.5546, 0.4586], ["O", 0.6331, 0.0697, 0.6733], ["O", 0.4153, 0.3443, 0.539], ["Al", 0.5019, 0.6232, 0.316], ["Al", 0.3662, 0.6441, 0.5425], ["N", 0.2701, 0.017, 0.846], ["Al", 0.8759, 0.8537, 0.4578], ["Al", 0.4991, 0.9939, 0.6059], ["O", 0.9067, 0.6891, 0.7258], ["Al", 0.9524, 0.5589, 0.7994], ["O", 0.7714, 0.2818, 0.3448], ["N", 0.9986, 0.0535, 0.9618], ["N", 0.8441, 0.5489, 0.437], ["Al", 0.3886, 0.8846, 0.8565], ["O", 0.2034, 0.9797, 0.0933], ["O", 0.8244, 0.4437, 0.1579], ["Si", 0.1453, 0.5129, 0.6523], ["N", 0.1192, 0.5898, 0.7857], ["Al", 0.1496, 0.8226, 0.4817], ["Al", 0.4778, 0.6888, 0.0155], ["O", 0.7121, 0.2539, 0.7906], ["N", 0.1155, 0.1869, 0.1788], ["Al", 0.1351, 0.7586, 0.7747], ["O", 0.7261, 0.6261, 0.0452], ["O", 0.4174, 0.923, 0.7135]]}, "run_times": ["r²SCAN and HSE06 on the channel's crystal in our DFT code (8 atoms): 26 s on 16 vCPUs (Intel Xeon).", "melt and quench of the insulator on the channel with PET-MAD, 10 runs (245 atoms): 683 to 1,136 s each on 16 vCPUs (AMD EPYC, Intel Xeon).", "r²SCAN relaxation of the stack in our DFT code, 10 runs (245 atoms): 133 to 313 s each on 16 vCPUs (Intel Xeon).", "melt, quench and vibrations of the glass with PET-MAD, on its energy's gradient, 6 runs (127 atoms): 3,241 to 4,919 s each on 4 vCPUs (AMD EPYC, Intel Xeon).", "r²SCAN relaxation of the glass in our DFT code, 6 runs (127 atoms): 77 to 167 s each on 16 vCPUs (AMD EPYC).", "levels of the glass in our DFT code, once with HSE06 and twice with dielectric-dependent PBE0, 6 runs (127 atoms): 122 to 222 s each on 16 vCPUs (AMD EPYC, Intel Xeon)."]}